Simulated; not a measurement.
{"formula": "SrFe2Rh3", "space_group": "P6/mmm", "property": "relaxed structure and formation energy", "method": {"name": "r²SCAN", "program": "dft", "known_error": "On magnetic metals in our tests, it missed measured formation enthalpies by 0.08 eV per atom and volumes by 2% on average. Its competing phases and elements may have used any of our builds. Put on one zero, their energies agreed within 0.13 meV per atom in nine of ten, but about one magnetic run in fifty ended in another state."}, "notes": ["A learned potential took the relaxation's first steps, and DFT finished it. No distortion of lower symmetry was looked for, except any that an order of spins or orbitals brings, so the crystal may be unstable against one.", "The hull is built from a list of measured and predicted phases of these elements, in the same method. Most of those were relaxed by a learned potential and then loosely by DFT, which in a few left the potential's cell as it was.", "In our tests the cohesive energies of 22 transition metals missed by 0.4 eV per atom on average, and a compound carries its elements' errors in proportion.", "The states at the Fermi level are averaged over about 0.1 eV.", "Our list of phases has no other structure of this formula, so none was compared.", "r²SCAN puts the magnetic metals Cr, Fe and Co too low in energy beside many of their compounds, so one that has been made can seem unstable, most of all where that element is among its competing phases. In our tests, the formation energies of CoSb, Co₂P, Zr₂Co, HfCo₂, FeGe, FeSi and Cr₃Si lay about 0.1 to 0.2 eV per atom above measured ones, but those of Pt's alloys with Cr or Fe (CrPt₃, FePt, FePt₃ and Fe₃Pt) lay about as far below.", "r²SCAN can give a metal moments that are too large, or that the real one lacks, and can choose the wrong order."], "structure": {"cell": {"a": 5.567, "c": 3.855}, "sites": [["Sr", "1a", 0, 0, 0], ["Fe", "2c", "1/3", "2/3", 0], ["Rh", "3g", 0.5, 0, 0.5]], "relaxed_in": "r²SCAN", "before_relaxation": {"source": "a calculated one from the Alexandria database", "space_group": "P6/mmm", "cell": {"a": 5.53, "c": 3.937}, "sites": [["Sr", "1a", 0, 0, 0], ["Fe", "2c", "1/3", "2/3", 0], ["Rh", "3g", 0.5, 0, 0.5]]}}, "values": {"formation_energy_eV_per_atom": -0.149, "energy_above_hull_meV_per_atom": 92, "cohesive_energy_eV_per_atom": 4.72, "band_gap_eV": 0.0, "states_at_fermi_level_per_eV_per_atom": 0.61, "unenhanced_sommerfeld_coefficient_mJ_per_K2_per_mol_of_atoms": 1.45, "density_g_per_cm3": 8.15, "volume_Å3_per_atom": 17.25, "magnetic_order": "ferromagnetic", "kind_of_order_is_decided_in_this_method": true, "net_moment_μB_per_formula_unit": 7.98, "dimensions_of_bonding": 3, "is_polar": false, "nearest_neighbours_Å": {"Fe–Rh": 2.51, "Sr–Fe": 3.21}, "neighbours": {"Sr": "6 Fe at 3.21 Å, 12 Rh at 3.39 Å and 2 Sr at 3.86 Å", "Fe": "6 Rh at 2.51 Å, 3 Sr at 3.21 Å and 3 Fe at 3.21 Å", "Rh": "4 Fe at 2.51 Å, 4 Rh at 2.78 Å and 4 Sr at 3.39 Å"}, "lowest_mixture_of_other_formulas": [{"formula": "Fe5Rh3", "space_group": "Cmmm", "share_of_atoms": 0.533, "formation_energy_eV_per_atom": -0.212, "structure_is_from": "Alexandria"}, {"formula": "SrRh2", "space_group": "Fd-3m", "share_of_atoms": 0.438, "formation_energy_eV_per_atom": -0.278, "structure_is_from": "the Materials Project"}, {"formula": "Sr5Rh2", "space_group": "C2/c", "share_of_atoms": 0.029, "formation_energy_eV_per_atom": -0.195, "structure_is_from": "Alexandria"}], "energy_above_that_mixture_meV_per_atom": 92}, "notes_on_the_results": {"notes": ["The formation energy is relative to fcc Sr (ferromagnetic in r²SCAN, unlike the real metal; the moments lower that metal by about 8 meV per Sr atom), ferromagnetic bcc Fe and fcc Rh."]}, "run_times": {"relaxation_and_ground_state": ["The learned potential PET-OMat, first guess at the structure, which DFT may not use (6 atoms): 9 s on 4 vCPUs (Intel Xeon).", "r²SCAN single point, 12 runs: from 5 s (6 atoms, 150 k-points, spin-polarised) to 22 s (6 atoms, 1,872 k-points, spin-polarised) on 4 vCPUs (AMD EPYC), summing to 2.0 min.", "r²SCAN single point, 7 runs (spin-polarised): from 7 s (12 atoms, 240 k-points, light settings) to 77 s (24 atoms, 468 k-points) on 16 vCPUs, summing to 3.0 min.", "r²SCAN relaxation, 3 runs (spin-polarised, 5 steps): from 8 s (6 atoms, 490 k-points) to 43 s (24 atoms, 96 k-points) on 16 vCPUs (AMD EPYC), summing to 67 s.", "r²SCAN single point with band energies (6 atoms, 1,872 k-points, bands at 185 k-points, spin-polarised): 12 s on 16 vCPUs (AMD EPYC).", "Together these used 79 vCPU-minutes."]}}